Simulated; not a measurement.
{"formula": "CsLiHgS2", "space_group": "Cmme", "property": "point defect", "of": {"defect": "Mg on Li's site"}, "method": {"name": "r²SCAN+rVV10 supercell at one k-point, searched from several starting structures in PBEsol, corrected for its size, and set against HSE06's band edges", "program": "VASP 6.6.1, with our DFT code for the band edges and the permittivity, and pydefect 0.10.1 for the correction"}, "notes": ["Charges from +1 to −3 were calculated, in a supercell of 50 atoms whose images lie 9.9 Å apart. There, at one mean-value k-point, away from Γ, VASP relaxed 18 defect structures with PBEsol, and then, with r²SCAN+rVV10, the best at each charge that the defect held. A relaxation stops, often at its first step in the second functional, once it is predicted to gain under 4 meV more in the first or 8 meV in the second, and that gain is counted. One that runs out of steps may have up to 50 meV left. The size correction (after Kumagai and Oba) uses a static permittivity of 7.2 to 9.1 by axis.", "This Mg has its usual valence at a charge of +1, so at −3 the last electrons may be trapped on the host's atoms beside it. Only the nearest neighbours are listed, so longer bonds may be left out.", "The remaining notes are on the crystal's structure and ground state.", "The gap in r²SCAN+rVV10 is typically 20 to 30% too narrow, by our tests.", "With spin–orbit coupling a gap in r²SCAN+rVV10 is usually too narrow, so it needn't be nearer the real one than the gap without."], "caution": "Some of these results are doubtful; see the notes after them.", "structure": {"cell": {"a": 6.146, "b": 14.265, "c": 6.137}, "sites": [["Cs", "4g", 0, 0.25, 0.26], ["Li", "4a", 0.25, 0, 0], ["Hg", "4d", 0, 0, 0.5], ["S", "8m", 0, 0.1057, 0.7886]], "relaxed_in": "r²SCAN+rVV10", "starting_structure": "a guess, made by putting other elements into another crystal's structure, and relaxing or resizing it with learned potentials"}, "values": {"stable_charges": null, "transition_levels": null, "formation_energy_with_fermi_level_at_valence_band_top_eV": null, "formation_energy_with_fermi_level_in_mid_gap_eV": null}, "ground_state": {"method": "r²SCAN+rVV10", "program": "our DFT code", "energy_above_hull_meV_per_atom": 0, "magnetic_order": "none"}, "notes_on_the_results": {"notes": ["The band edges are HSE06's, by our DFT code, 3.5 eV apart. Aligned by the mean electrostatic potential, HSE06's valence-band top lies 0.43 eV below r²SCAN+rVV10's, and its conduction-band bottom 0.18 eV above r²SCAN+rVV10's, whose gap is 2.88 eV with the supercell's settings. These values leave out spin–orbit coupling, which narrows the ground state's gap by 0.20 eV. Unless it is said below, a deep level stays put while those edges move, so its depth changes by that edge's shift.", "The defect's levels aren't settled, since at a charge of −2 and −3 the whole cell rearranged. Started from the same rearrangement, the perfect supercell gains nothing that matters in PBEsol, so the rearrangement is the defect's own, and reaches too far for this cell.", "The study goes on without counting those runs of the defect, so none of the numbers below is settled. As the Fermi level rises through the gap, the defect's charge goes from +1 to 0, then −1, then −3. (+1/0) lies 2.44 eV above the valence-band top and 1.05 eV below the conduction-band bottom: its electron traps itself on and around one Hg (one with 2 S neighbours). That comes from the closed shell's own orbital, counted from the band edge, which avoids the self-interaction that spreads such a carrier. This level moves with that edge, so HSE06's shift is no part of its depth. (0/−1) isn't settled: it comes out 3.07 eV above the valence-band top and 0.42 eV below the conduction-band bottom, but would move towards the trapped electron's level by as much as that one is too deep. The crossing (+1/−1) doesn't depend on that, and lies 2.75 eV above the valence-band top. (−1/−3) lies 3.20 eV above the valence-band top and 0.29 eV below the conduction-band bottom. It takes more than one electron at once (negative U), and there the charge −2 lies 0.24 eV higher. A missing state could only deepen the donor level.", "At a charge of +1, it has 4 S at 2.46 Å, where Li had 4 S at 2.51 Å. At a charge of −1, it has 4 S at 2.42 to 2.62 Å and 1 Hg at 2.90 Å, where Li had 4 S at 2.51 Å, and one Hg atom has moved 1.0 Å off its site. At a charge of −3, it has 4 S at 2.51 to 2.62 Å, 1 Hg at 2.91 Å and 1 Li at 2.97 Å, where Li had 4 S at 2.51 Å and 1 Li at 3.07 Å, and lies 0.4 Å off the site, and 3 Hg atoms have moved 1.0 to 1.1 Å off their sites. At a charge of 0 the defect has the trapped electron. 35% of its orbital is on one Hg, with 50% in all on two S nearby. The Hg's 2 bonds to S, of 2.32 to 2.35 Å, lengthen by between 0.22 and 0.35 Å. The angle between those two bonds closes from 178° to 167°.", "Formation energy, not settled: 0.38 eV with the Fermi level in mid-gap (−1.37 eV at the valence-band top and 0.07 eV at the conduction-band bottom), under the conditions of growth that favour the defect most, with chemical potentials, counted from the elements at 0 K, of −2.73 eV for Mg and −1.98 eV for Li, in equilibrium with elemental Hg, solid Cs₂Hg₃S₄ from the Materials Project and solid CsLiMgS₂ from OQMD. Where the energy is below zero, the defect would form until it had moved the Fermi level.", "At a charge of 0 the defect can capture a hole from the valence-band top, which frees 2.44 eV. Its luminescence isn't settled, since its levels aren't, so these numbers are only for information. The atoms then move, by 5.9 amu^½ Å in mass-weighted distance, and give 1.09 eV to phonons, so the emission peaks at 1.35 eV. Of that relaxation, 0.17 eV is the correction for the cell's size, mostly for the ions' polarisation beyond it. The motion and its forces are only those within the cell. By the forces that set off that motion, the phonons' mean energy is 27 meV, and so the Huang–Rhys factor is 40. That makes the band 0.40 eV wide at half its height in the cold, and 0.58 eV at 300 K. The two states' parabolas cross 0.42 eV up, which is the classical barrier to capture without light. Any error in HSE06's gap passes into these energies.", "At a charge of −2 and −3 at least one starting structure didn't settle, or rearranged the whole cell, and is left out. That near the conduction-band bottom, and at so high a charge, (−1/−3) may not lie in the gap at all, given the error of the correction for the cell's size.", "These further numbers aren't settled. States at a charge of −2 and −3 aren't counted, since the whole cell rearranged. If they are counted, then by r²SCAN+rVV10's own states, at +1, 0, −1, −2 and −3, without the trapped one, (−1/−3) lies 0.60 eV below the conduction-band bottom, and the uncounted state at a charge of −2 misses being stable by 0.08 eV.", "The remaining notes are on the crystal's structure and ground state.", "Learned potentials relaxed some other structures of this formula and put them higher, and DFT didn't calculate them, so one may still be lower."], "on_the_method": {"known_error": "Twenty donors' levels were 0.15 eV from measured ones on average, but the seven deeper than 0.1 eV were 0.4 off and the worst 1.4; formation energies were 0.5 eV off for Schottky and Frenkel pairs, nearly all in halides, and a like calculation of neutral oxygen vacancies was 0.8 eV off."}}, "run_times": {"this_property": ["Our DFT code, r²SCAN single point, 2 runs (10 atoms): 8 s (36 k-points) and 15 s (144 k-points) on 4 vCPUs (Intel Xeon).", "Our DFT code, r²SCAN single point with band energies, 4 runs (10 atoms): from 5 s (90 k-points, bands at 4 k-points) to 22 s (36 k-points, bands at 64 k-points) on 4 vCPUs, summing to 54 s.", "Our DFT code, HSE06 single point with band energies (10 atoms, 36 k-points, bands at 4 k-points): 46 s on 16 vCPUs (AMD EPYC).", "Our DFT code, r²SCAN DFPT Γ-point phonons, permittivity and Born charges with their ground state (10 atoms, 36 k-points, further k-points of its own for the field's response): 15 s on 16 vCPUs (AMD EPYC).", "pydefect, finite-size charge corrections, 25 runs: 1 to 3 s each on 4 vCPUs (AMD EPYC), summing to 51 s.", "Its runs, timed or not, include those on the perfect crystal, and any on an element, but not those behind its hull of competing phases."]}}